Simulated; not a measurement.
{"series": "Knocking Si, kicked with any ligands of its own, off a rearranged form of amorphous SiO₂ with OH, along the normal, after a modification (added HCl)", "what_changes": "the coverage, and with it the site", "about": "These values are gathered from the members' own records, and the series may have further members that aren't given here. A pair of members is compared in the methods that have both. The methods disagree on it if two put it in opposite orders, each by more than any stated margin, and it's otherwise too close to tell if one is within that margin. Signs are counted likewise. A percentage is null where the mean size is within the margin. Agreement between methods doesn't show that they're right.", "quantities": [{"quantity": "the least kick that takes it off, in eV", "methods_and_checks": ["Molecular dynamics in r²SCAN in VASP, on few k-points, with each threshold found to within 3%. Where surfaces are compared, each has one site, chosen for its few bonds to the host, and beside a foreign atom if any is. It needn't be the easiest site. A group's atoms all get the same velocity, and the threshold for a recoil of just one of them could be quite different. A sample was searched again in other functionals. Three thresholds in r²SCAN were checked against electron-beam damage. A threshold's largest part is the energy to free an atom, which was checked by 24 elements' cohesive energies, without zero-point or spin–orbit terms. In r²SCAN those are a mean of 0.36 eV (6%) off, and the differences between elements 0.51 eV (25%), of which 94% have the right sign. The three thresholds meet the marks that were set beforehand, and those differences miss theirs, of 20%. Neither check has a surface of this sort, so it's unchecked."], "members": [{"member": "none: Si(OH) from atom 64, with 3 bonds to O", "note": "After a weaker kick it comes back while moving fast sideways, and might then bounce off.", "r²SCAN": 25.0}, {"member": "2 in the cell, or 1.4 per nm²: SiCl(OH) from atom 63, with 2 bonds to O", "note": "SiClO(OH) leaves. Its own record lists doubts.", "r²SCAN": 17.4}, {"member": "6 in the cell, or 4.1 per nm²: SiCl₂ from atom 64, with 2 bonds to O", "note": "SiO leaves. A weaker kick tears the group apart, so this doesn't show how strongly its leading atom is held. Its own record lists doubts.", "r²SCAN": 23.9, "PBEsol": 23.1, "RPBE": 20.1}]}, {"quantity": "the frozen removal energy, in eV", "methods_and_checks": ["In VASP, on few k-points. The energy to take the kicked atoms far away with every atom frozen, theirs and the slab's, as single points on the r²SCAN structure. The slab and the free atoms are each neutral, and each the lowest that a few starting spins led to. The other methods start from r²SCAN's electronic states, and only rVV10 has long-range dispersion. Nothing relaxes, so it's more than a desorption energy. It can't be measured."], "members": [{"member": "none: Si(OH) from atom 64, with 3 bonds to O", "r²SCAN": 15.64, "r²SCAN+rVV10": 15.79, "PBEsol": 15.79, "RPBE": 14.26, "HSE06": 15.56}, {"member": "2 in the cell, or 1.4 per nm²: SiCl(OH) from atom 63, with 2 bonds to O", "note": "Its own record lists doubts.", "r²SCAN": 11.14, "r²SCAN+rVV10": 11.42, "PBEsol": 11.0, "RPBE": 9.83, "HSE06": 10.89}, {"member": "6 in the cell, or 4.1 per nm²: SiCl₂ from atom 64, with 2 bonds to O", "note": "Its own record lists doubts.", "r²SCAN": 10.24, "r²SCAN+rVV10": 10.49, "PBEsol": 10.25, "RPBE": 9.07, "HSE06": 10.03}], "agreement": {"margin": 0.1, "all methods": {"on_each_member's_sign": {"agree": 3, "disagree": 0}, "on_each_pair's_order": {"agree": 3, "disagree": 0}}, "r²SCAN+rVV10 against r²SCAN": {"on_each_member's_sign": {"agree": 3, "disagree": 0}, "on_each_pair's_order": {"agree": 3, "disagree": 0}, "mean_difference": 0.227, "mean_absolute_difference_as_percent_of_the_mean_size": 1.8, "mean_absolute_difference_in_changes_between_members_as_percent_of_their_mean_size": 2.4}, "PBEsol against r²SCAN": {"on_each_member's_sign": {"agree": 3, "disagree": 0}, "on_each_pair's_order": {"agree": 3, "disagree": 0}, "mean_difference": 0.00667, "mean_absolute_difference_as_percent_of_the_mean_size": 0.8, "mean_absolute_difference_in_changes_between_members_as_percent_of_their_mean_size": 5.4}, "RPBE against r²SCAN": {"on_each_member's_sign": {"agree": 3, "disagree": 0}, "on_each_pair's_order": {"agree": 3, "disagree": 0}, "mean_difference": -1.29, "mean_absolute_difference_as_percent_of_the_mean_size": 10.4, "mean_absolute_difference_in_changes_between_members_as_percent_of_their_mean_size": 3.9}, "HSE06 against r²SCAN": {"on_each_member's_sign": {"agree": 3, "disagree": 0}, "on_each_pair's_order": {"agree": 3, "disagree": 0}, "mean_difference": -0.18, "mean_absolute_difference_as_percent_of_the_mean_size": 1.5, "mean_absolute_difference_in_changes_between_members_as_percent_of_their_mean_size": 3.1}}}]}